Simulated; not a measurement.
{"formula": "BiN2F3", "space_group": "P2_1/m", "property": "a calculation that gave no result", "of": {"calculation": "the phonons' Boltzmann equation", "settings": {"functional": "r2SCAN", "temperature": 300, "grain": 100}}, "method": {"name": "the phonons' Boltzmann equation, for the crystal as relaxed in r²SCAN+rVV10", "program": "dft"}, "notes": ["The remaining notes are on the crystal's structure and ground state.", "Without spin–orbit coupling, the gap in r²SCAN+rVV10 of a compound of Pb, Bi or Po can be far wider than the real one, as it is in PbTe and Bi₂Te₃.", "With spin–orbit coupling a gap in r²SCAN+rVV10 is usually too narrow, so it needn't be nearer the real one than the gap without."], "caution": "The crystal's structure or ground state is in some doubt; see the notes after the results.", "structure": {"cell": {"a": 4.421, "b": 7.145, "c": 6.659, "beta": 86.03}, "sites": [["Bi", "2e", -0.0869, 0.25, 0.0629], ["N", "2e", 0.257, 0.25, 0.4631], ["N", "2e", 0.4801, 0.25, 0.5246], ["F", "2e", 0.399, 0.25, -0.0042], ["F", "4f", -0.0654, 0.0556, 0.8206]], "relaxed_in": "r²SCAN+rVV10", "starting_structure": "a calculated one from the Alexandria database"}, "ground_state": {"method": "r²SCAN+rVV10", "program": "dft", "energy_above_hull_meV_per_atom": 102, "magnetic_order": "none"}, "notes_on_the_results": {"notes": ["The conductivity isn't settled, since the fitted force constants miss the harmonic forces by 15.9%, where the limit is 5%. That is a failure of the fit, which can come of displacing a loosely held atom too far, and isn't a finding about the crystal.", "The remaining notes are on the crystal's structure and ground state.", "The crystal's relaxation moved far from the starting structure."]}, "run_times": {"this_calculation": ["Drawing of randomly displaced supercells: 3 s on 4 vCPUs (Intel Xeon).", "r²SCAN+rVV10 single point, 102 runs: from 5 s (60 atoms, 4 k-points) to 18 s (60 atoms, 2×2×2 k-mesh) on 16 vCPUs (AMD EPYC), summing to 17 min.", "r²SCAN+rVV10 single point, 20 runs: from 11 s (36 atoms, 4 k-points) to 21 s (48 atoms, 4 k-points) on 4 vCPUs (AMD EPYC), summing to 5.5 min.", "r²SCAN DFPT permittivity and Born charges with their ground state (12 atoms, 48 k-points, further k-points of its own for the field's response): 11 s on 16 vCPUs (AMD EPYC).", "phono3py, harmonic phonons, after a fit of force constants to given forces (12 atoms, 819 q-points): 68 s on 16 vCPUs (AMD EPYC).", "Together these used 5.3 vCPU-hours."]}}